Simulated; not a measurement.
{"formula": "FeOTe", "space_group": "Pmma", "property": "magnetic ground state among collinear orders", "method": {"name": "r²SCAN+rVV10", "program": "dft", "known_error": "On oxides and halides that come out as metals without a U in our tests, it told rightly whether a magnet has a net moment or is an antiferromagnet in 25 of 44, and gave moments to 32 of 38 that have no magnetic order. Its competing phases and elements may have used one too. Put on one zero, their energies agreed within 0.13 meV per atom in nine of ten, but about one magnetic run in fifty ended in another state."}, "notes": ["The moments are spins alone, and a site's is that within a sphere whose radius is about 0.4 of its atom's shortest bond.", "The values with spin–orbit coupling rest on a further run, with no atom moved and the spins started along c. All the others leave it out.", "Without a U, r²SCAN+rVV10 can turn an insulating oxide or halide with moments into a metal.", "r²SCAN+rVV10 can give a metal moments that are too large, or that the real one lacks, and can choose the wrong order."], "caution": "Some of these results are doubtful; see the notes after them.", "structure": {"cell": {"a": 4.439, "b": 5.799, "c": 3.898}, "sites": [["Fe", "2e", 0.25, 0, 0.2469], ["O", "2e", 0.25, 0, 0.7474], ["Te", "2f", 0.25, 0.5, 0.2504]], "relaxed_in": "r²SCAN+rVV10", "starting_structure": "a calculated one, made by putting other elements into a structure from the Materials Project or the Crystallography Open Database and relaxing it with the learned potential PET-OMat"}, "values": {"magnetic_order": "antiferromagnetic", "kind_of_order_is_decided_in_this_method": false, "net_moment_μB_per_formula_unit": 0.0, "site_moments_μB": {"Fe": [3.41, -3.41], "O": [0.12, -0.12]}, "with_spin_orbit": {"sizes_of_spin_moments_μB": {"Fe": 3.39}}, "without_it_on_the_same_k_points": {"sizes_of_spin_moments_μB": {"Fe": 3.39}}, "list_of_orders": [{"order": "spins opposed in none of the Fe–Fe pairs at 2.92 Å, none at 4.13 Å and all at 5.98 Å", "energy_meV_per_magnetic_atom": -51}, {"order": "spins opposed in 1/4 of the Fe–Fe pairs at 2.92 Å, half at 4.13 Å and all at 5.98 Å", "energy_meV_per_magnetic_atom": -50}, {"order": "spins opposed in half of the Fe–Fe pairs at 2.92 Å, all at 4.13 Å and none at 5.98 Å", "energy_meV_per_magnetic_atom": -42}, {"order": "the ground state's order (spins opposed in half of the Fe–Fe pairs at 2.92 Å, half at 4.13 Å and all at 5.98 Å)", "energy_meV_per_magnetic_atom": -29}, {"order": "spins opposed in half of the Fe–Fe pairs at 2.92 Å, all at 4.13 Å and all at 5.98 Å", "energy_meV_per_magnetic_atom": -15.7}, {"order": "parallel spins", "energy_meV_per_magnetic_atom": 0}]}, "ground_state": {"method": "r²SCAN+rVV10", "program": "dft", "energy_above_hull_meV_per_atom": 217}, "notes_on_the_results": {"notes": ["By their coarse meshes of k-points, the list's energies can be several meV off.", "The crystal's structure is within 0.1 Å of space group Cmmm.", "The crystal's relaxation began in space group P4/nmm with 6 atoms in the primitive cell, and didn't keep that symmetry.", "Another structure of this formula, one from Alexandria in space group Pm, lies 73 meV per atom below the crystal.", "Spins are opposed in all of the Fe–Fe pairs at 2.94 Å and in none at 2.97 Å. The spins form (0 1 −1) layers 1.6 Å apart, two up and two down. In the usual tetragonal axes of the undistorted crystal, they are (101) layers. The pairs that O or Te bridges at over 140° are Fe–O–Fe at 3.90 Å (180°), all opposed; Fe–O–Fe at 4.44 Å (179°), all parallel; and Fe–Te–Fe at 5.80 Å (179°), all opposed.", "This is the lowest state found from 16 collinear starts. The list's distances and energies, per Fe, are from rougher runs with fewer k-points, on the structure relaxed from parallel spins. With the two compared states relaxed and with the full k-points, this state lies 89 meV per Fe below parallel spins. The order that is lowest in the list ends 23 meV per Fe above this one. The list leaves out further states, from −22 up.", "This order ends lower than in the list, after a relaxation that strains the crystal by up to 7.1%.", "This order drops a symmetry axis through the Fe ions, whose partly filled d level can then take a filling of its orbitals that parallel spins may have missed. So its difference from parallel spins may not be a coupling of the spins, and the order is in doubt."]}}